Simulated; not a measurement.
{"formula": "MgNiSb", "space_group": "F-43m", "property": "phonon-limited electrical resistivity", "method": {"name": "Harmonic phonons and their coupling to the electrons by linear response in PBEsol, with spin–orbit coupling, and then the Boltzmann equation, whose result our own script scales to the converged plasma energy", "program": "dft", "known_error": "In our tests on 16 heavy metals it gave 0.6 to 1.3 times the measured resistivities, and typically 0.85 times."}, "notes": ["The mesh of phonons stands for a supercell 13 Å wide. The electrons' smearing of 0.4 eV, with which the phonons were calculated, can hide a weak charge-density wave. For the sums over the Fermi surface, the phonons and their coupling were interpolated onto a much denser mesh.", "The wire is a square one along an edge of the cubic cell, whose walls scatter every electron diffusely. Wires in other directions may differ: in our two tests on cubic metals, they gave up to 7% more in NiAl, and about twice as much in ReO₃.", "In our tests on 19 superconductors, which were without spin–orbit coupling, λ in PBEsol missed the value inferred from experiment by a factor of 1.4 on average.", "It's in PBEsol since the DFT code's linear response in r²SCAN doesn't take spin–orbit coupling."], "caution": "Some of these results are doubtful; see the notes after them.", "values": {"resistivity_300K_microohm_cm": 8.5, "resistivity_rise_300K_percent_per_K": 0.37, "resistivity_77K_microohm_cm": 1.2, "resistivity_of_8nm_wire_along_best_of_three_axes_300K_microohm_cm": 19, "current_weighted_mean_free_path_300K_nm": 13, "drude_lifetime_300K_fs": 17, "electronic_thermal_conductivity_by_wiedemann_franz_300K_W_per_m_K": 86, "plasma_energy_eV": 5.8, "root_mean_square_fermi_speed_1e6_m_per_s": 0.69, "states_of_both_spins_at_fermi_level_per_eV_per_atom": 0.48, "electron_phonon_coupling_lambda": 0.26, "transport_electron_phonon_coupling": 0.25, "phonon_energy_below_which_half_of_the_transport_coupling_lies_meV": 19, "phonon_energy_below_which_half_of_the_resistivity_at_77K_lies_meV": 16}, "structure": {"cell": {"a": 6.033}, "sites": [["Mg", "4a", 0, 0, 0], ["Ni", "4c", 0.25, 0.25, 0.25], ["Sb", "4b", 0.5, 0.5, 0.5]], "relaxed_in": "r²SCAN", "starting_structure": "a calculated one from the Materials Project"}, "ground_state": {"method": "r²SCAN", "program": "dft", "energy_above_hull_meV_per_atom": 0, "magnetic_order": "none"}, "notes_on_the_results": {"notes": ["The values aren't for the structure given, but for the one to which it relaxes again in PBEsol without spin–orbit coupling, where its volume is 1.2% smaller.", "In μΩ cm, the resistivity is 1207 times the transport coupling, λ_tr, over the square of the plasma energy in eV, times 0.95 for how fully 300 K excites the phonons, and times 0.98 for the rest: the current favours the states that scatter least, and the bands change within kT of the Fermi level. The rise with temperature and the value at 77 K are by Ziman's formula, which at 77 K lay 10 to 80% above the full Boltzmann equation in our tests.", "The mean free path isn't scaled to the converged plasma energy, and its convergence with the mesh for the Fermi surface wasn't checked. With an eighth of the points on the mesh for the Fermi surface, the resistivity comes out 5% lower, and the wire's differs by 4%. The full mesh's density of states is within 3% of the converged one. The phonons' own mesh wasn't refined. The phonons were calculated directly at none of the wavevectors that would double the primitive cell, so an instability there could be missed."]}, "run_times": {"this_property": ["PBEsol single point (3 atoms, 6×6×6 k-mesh): 4 s on 4 vCPUs (AMD EPYC).", "PBEsol relaxation, 2 runs (3 atoms, 4 steps): 6 s (9×9×9 k-mesh) and 10 s (16×16×16 k-mesh) on 4 vCPUs (AMD EPYC).", "PBEsol+SOC DFPT electron–phonon coupling with its ground state, Boltzmann resistivity and Eliashberg equations (3 atoms, 9×9×9 k-mesh, 3×3×3 q-mesh, 24×24×24 fine k- and q-mesh): 10 min on 60 vCPUs (Intel Xeon).", "Together these used 10 vCPU-hours."]}}